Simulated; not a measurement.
{"formula": "Ca5Ir3O12", "space_group": "P-62m", "property": "dilute substitutional solute", "of": {"solute": "Cu"}, "method": {"name": "r²SCAN supercell, relaxed in a fixed cell and corrected for its strain", "program": "dft", "known_error": "In pure non-magnetic metals, plain r²SCAN missed 22 measured heats of solution by 0.13 eV on average and up to 0.5, 32 changes of volume by 0.6 Å³ and up to 3.8, with transition metals' the worst, and 18 bindings with a vacancy by 0.07 eV and up to 0.2, and all three heats at saturation were 0.3 to 0.7 eV too high; no compound was checked; no magnet was checked in this functional."}, "notes": ["An element's sites are numbered in the order in which the structure lists them.", "The values leave out spin–orbit coupling.", "The remaining notes are on the crystal's structure and ground state.", "Without a U, r²SCAN can turn an insulating oxide or halide with moments into a metal.", "The magnetic orders were compared without spin–orbit coupling, which is strong on Ir, and can change which is lowest.", "r²SCAN can give a metal moments that are too large, or that the real one lacks, and can choose the wrong order."], "caution": "The crystal's structure or ground state is in some doubt; see the notes after the results.", "values": {"replaces": "Ir", "heat_of_solution_from_its_element_eV": 0.01, "chemical_potential_of_the_replaced_atom_for_that_heat_from_its_element_eV": -1.1, "heat_of_solution_at_saturation_eV": 0.54, "change_of_volume_Å3_per_solute_atom": 0.1, "solute_moment_μB": -0.2}, "structure": {"cell": {"a": 9.393, "c": 3.205}, "sites": [["Ca", "2c", "1/3", "2/3", 0], ["Ca", "3f", 0.285, 0, 0], ["Ir", "3g", 0.6683, 0, 0.5], ["O", "3f", 0.5381, 0, 0], ["O", "3f", 0.8018, 0, 0], ["O", "6k", 0.2058, 0.4452, 0.5]], "relaxed_in": "r²SCAN", "starting_structure": "a calculated one from the Open Quantum Materials Database"}, "ground_state": {"method": "r²SCAN", "program": "dft", "energy_above_hull_meV_per_atom": 0, "magnetic_order": "ferrimagnetic", "kind_of_order_is_decided_in_this_method": false}, "notes_on_the_results": {"notes": ["One atom of Cu took the place of one of Ir or Ca or O in a ferrimagnetic supercell of 60 atoms that repeats every 9.4 Å, and the atoms were relaxed in the fixed cell. Each of 12 unlike sites was calculated.", "Its heat of solution on Ir is 0.01 eV, counted from fcc Cu (space group Fm-3m). That is for the growth of the host that favours the solute most, with a chemical potential, counted from the element at 0 K, of −1.10 eV for Ir, in equilibrium with O₂ gas at 1000 K and 1 bar and solid CaO from the Materials Project. The heat would be 0.02 eV on Ir, 0.54 eV on Ca2, 0.58 eV on Ca2, 0.80 eV on Ca1, 2.21 eV on O2, 2.21 eV on O2, 3.29 eV on O1, 3.29 eV on O1, 4.46 eV on O3, 4.48 eV on O3 and 4.48 eV on O3, in the growth that favours each. So those differences needn't be site preferences. The Cu prefers the site of Ir to that of Ca2 by 0.80 eV where the host is grown poorest in Ir, the site of Ir to that of Ca2 by 0.08 eV where it is poorest in Ca, and the site of Ir to that of Ca2 by 0.17 eV where it is poorest in O. At saturation the heat on Ir is 0.54 eV, with chemical potentials, counted from the elements at 0 K, of −0.48 eV for Cu and −1.06 eV for Ir, in equilibrium with O₂ gas at 1000 K and 1 bar, solid CaCu₃O₄ from the Materials Project and solid Ca₂CuO₃ from the Materials Project. The higher the heat at saturation, the less dissolves.", "With the Cu on Ir, relaxing moves the nearest atoms: 6 O by between 0.10 Å inwards and 0.34 Å outwards. The Cu ends 0.04 Å off the site, and as nearest neighbours has 6 O at 1.85 to 2.39 Å. By the cell's stress and the host's bulk modulus, each atom of Cu would hardly change the crystal's volume, by 0.1 Å³. The Cu has a moment of 0.21 μB, against the host's. It changes the crystal's net moment by −0.53 μB.", "On Ir the Cu would change the volume by +0.1 Å³, has a moment of 0.21 μB along the host's, and has 6 O at 1.85 to 2.38 Å. On Ca2 it would change the volume by −4.0 Å³, has a moment of 0.49 μB along the host's, and has 7 O at 2.02 to 2.70 Å. On Ca2 it would change the volume by −4.1 Å³, has a moment of 0.39 μB along the host's, and has 7 O at 2.04 to 2.72 Å. On Ca1 it would change the volume by −1.9 Å³, ends 0.58 Å off the site, has a moment of 0.49 μB along the host's, and has 5 O at 2.11 to 2.32 Å. On O2 it would change the volume by −1.1 Å³, ends 1.14 Å off the site, has next to no moment, and has 2 O at 2.13 Å.", "No site between the atoms was calculated. Each cell was relaxed again after the Cu had been pushed 0.3 Å off its place, so that no symmetry could hold it. That lowered the cell's energy by 0.08 eV for the lone Cu on O1, 0.08 eV for the lone Cu on O1 and 0.04 eV for the lone Cu on O3, and the results above are for those forms. A lower form may still have been missed. Zero-point motion and the entropy of vibrations are left out.", "The remaining notes are on the crystal's structure and ground state.", "The magnetic order is undecided, since the lowest states are too close to rank with confidence.", "Spin–orbit coupling takes the ground state's density of states at the Fermi level from 0.15 to 0.20 per eV per atom."]}, "run_times": {"this_property": ["Choice of a supercell: 2 s on 16 vCPUs (Intel Xeon).", "r²SCAN single point, 48 runs (spin-polarised): from 35 s (60 atoms, 3×3×3 k-mesh) to 8.7 min (60 atoms, 6×6×6 k-mesh) on 16 vCPUs, summing to 2.2 h.", "r²SCAN relaxation in a fixed cell, 39 runs (60 atoms, 3×3×3 k-mesh, spin-polarised): from 55 s (5 steps) to 4.0 min (9 steps) on 16 vCPUs, summing to 73 min.", "Together these used 54 vCPU-hours.", "Its runs, timed or not, include those on the perfect crystal, but not any shared ones behind its elements' energies and its competing phases."]}}